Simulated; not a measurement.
{"material": "amorphous Zn₆₃Hf₂₈Ga₉ oxide", "family": "amorphous oxide semiconductors", "design": {"base": "Zn", "second": "Hf", "second_percent": 28, "third": "Ga", "third_percent": 9, "fourth": null, "fourth_percent": 0}, "nominal_atomic_percent": {"Ga": 3.87, "Hf": 12.04, "O": 56.99, "Zn": 27.1}, "method": "One cell of this glass, which learned potentials quenched from the melt and DFT then relaxed. One cell's values scatter about the glass's. Springs kept the hot anions from pairing. So fast a quench leaves more disorder than a real glass has, and the composition may really crystallise or unmix. VASP then calculated the cells in r²SCAN+rVV10 at one k-point, without spin. A cell counts as relaxed if no force is over 0.15 eV/Å. A learned potential proposes how the ions follow a strain or a field, and directions in which it slides are pinned. That can leave one cell's modulus a fifth too high. The moduli are Voigt's averages, an upper bound. Neighbours are counted within 1.32 times the cation's usual distance to its three nearest anions, and their means are over the cations. The mean bond length averages each kind of bond's median. The formation energy is from the elements' crystals and molecules, whose runs had their own cutoff and k-meshes, with no correction. The electrons' responses are plain r²SCAN's. ε∞ is from our DFT code, by perturbation theory on a 3×3×3 mesh, with the cells as VASP had relaxed them. The ions' part of κ is VASP's, with Born charges from a finite field at one k-point. The spectrum is VASP's, of independent electrons on a 3×3×3 mesh, with the empty bands raised by HSE06's shift. Tauc's line is fitted where α is 30,000 to 200,000 per cm, and no gap is given where it ends well below the cells' lowest transitions. The index is at 633 nm, from our DFT code's ε∞, with that spectrum's dispersion.", "check_against_measurements": {"summary": "Against measurements on dense films and bulk glasses of oxides and oxynitrides, this method's mean error, and its root-mean-square error in a change, were: density 1% low and 5% (45 cases); Young's modulus 18% low and 21% (29 cases); index 1% high and 3% (34 cases); dielectric constant κ 3% low and 37% (76 cases); Tauc gap 13% low and 23% (31 cases, and 1 with no value). Over amorphous materials of all sorts, they were 1% high and 2% for 50 bond lengths, and 1% high and 13% for 53 coordination numbers. No formation energy or thermal conductivity was compared. Those cases had ε∞ from VASP's finite field at one k-point, so the index and κ with our DFT code's ε∞ haven't been compared with measurements.", "properties": {"density": {"bar": "met", "least_change_taken_as_resolved": "12%"}, "Young's modulus": {"bar": "missed, with an error in a change of 21% (23% among films), against a bar of 11% and 64% for predicting no change", "least_change_taken_as_resolved": "26%"}, "refractive index": {"bar": "missed, with an error in a change of 4.1% among films, against a bar of 3.5% and 19% for predicting no change", "least_change_taken_as_resolved": "7%"}, "dielectric constant κ": {"bar": "missed, with an error in a change of 37% (45% among films), against a bar of 15% and 90% for predicting no change", "least_change_taken_as_resolved": "57%"}, "mean bond length": {"bar": "missed, with an error in a change of 2.7% among films, against a bar of 2% and 22% for predicting no change", "least_change_taken_as_resolved": "4%"}, "mean coordination number": {"bar": "missed, with an error in a change of 13% (15% among films), against a bar of 10% and 69% for predicting no change", "least_change_taken_as_resolved": "17%"}}}, "atoms_in_the_cell": {"Ga": 4, "Hf": 12, "O": 57, "Zn": 27}, "density_g_per_cm3": 6.807, "youngs_modulus_gpa": 101.195, "mean_coordination": 4.698, "mean_bond_length_angstrom": 2.017, "formation_energy_ev_per_atom": -2.355, "static_dielectric_constant": 14.041, "refractive_index": 2.024, "bulk_modulus_gpa": 90.148, "shear_modulus_gpa": 38.539, "electronic_dielectric_constant": 3.968, "hse06_gap_between_levels_at_gamma_ev": 3.696, "failures": [], "structure_from_the_learned_potential": {"cubic_cell_side_angstrom": 10.824, "positions_angstrom": {"Ga": [[7.442, 9.289, 1.431], [9.058, 2.813, 8.361], [4.563, 3.191, 1.028], [5.458, 0.482, 0.28]], "Hf": [[1.561, 0.551, 4.41], [7.873, 3.054, 0.867], [9.579, 0.24, 6.751], [1.657, 2.199, 7.202], [6.936, 4.719, 6.5], [6.739, 8.753, 8.888], [1.096, 5.325, 8.332], [0.79, 5.894, 5.183], [4.429, 4.413, 8.428], [9.26, 7.863, 6.781], [10.202, 8.553, 3.608], [3.618, 7.928, 0.075]], "O": [[6.491, 5.812, 4.22], [10.502, 4.547, 4.28], [1.099, 1.228, 0.841], [5.387, 8.654, 7.198], [2.663, 2.11, 5.31], [6.243, 0.273, 4.58], [7.866, 9.556, 7.249], [9.167, 1.076, 4.995], [4.467, 6.502, 1.456], [9.713, 9.337, 5.43], [10.359, 9.508, 8.013], [5.391, 10.124, 9.702], [8.646, 4.534, 2.257], [10.585, 5.75, 9.85], [10.098, 7.062, 2.003], [9.308, 2.952, 10.2], [1.037, 4.338, 1.34], [8.156, 1.286, 7.895], [1.219, 7.8, 4.313], [7.612, 6.696, 6.477], [0.437, 9.129, 10.658], [7.852, 9.582, 10.482], [6.208, 3.553, 7.996], [2.932, 5.92, 8.529], [8.675, 4.499, 7.72], [5.156, 3.569, 5.255], [2.448, 5.495, 4.071], [3.53, 2.887, 7.705], [7.931, 3.748, 5.021], [8.64, 9.61, 2.768], [1.398, 3.395, 9.152], [7.558, 5.094, 10.735], [5.198, 0.677, 7.332], [0.225, 6.738, 7.084], [10.474, 2.095, 7.44], [0.892, 0.376, 6.222], [4.601, 4.348, 10.417], [8.592, 1.629, 2.087], [3.312, 9.44, 1.195], [6.62, 1.849, 10.529], [5.4, 7.355, 9.692], [4.861, 8.181, 4.2], [8.5, 7.579, 8.842], [1.279, 4.343, 6.581], [3.405, 3.587, 2.404], [2.12, 6.789, 0.573], [2.201, 0.623, 8.565], [3.178, 10.336, 4.04], [0.527, 10.165, 2.945], [0.553, 2.024, 3.465], [3.95, 1.581, 0.356], [5.139, 5.779, 7.035], [2.984, 8.732, 8.997], [6.143, 3.328, 1.944], [6.978, 7.528, 1.567], [9.668, 6.904, 4.811], [6.018, 10.429, 1.786]], "Zn": [[6.392, 1.648, 8.575], [6.322, 3.807, 3.751], [6.305, 10.253, 6.252], [2.717, 5.522, 2.011], [5.645, 6.945, 2.903], [4.621, 1.949, 6.072], [3.949, 10.435, 8.381], [1.728, 2.681, 2.085], [8.359, 6.257, 1.355], [0.125, 3.821, 10.603], [5.819, 7.285, 5.702], [1.553, 10.125, 1.163], [3.384, 3.877, 4.469], [2.969, 8.351, 4.105], [5.0, 10.154, 3.449], [10.532, 5.058, 2.418], [5.82, 5.879, 0.144], [9.689, 2.826, 4.557], [9.555, 9.173, 9.783], [10.341, 0.943, 2.064], [8.471, 5.504, 4.155], [2.249, 1.708, 10.166], [4.105, 7.399, 7.963], [0.308, 7.205, 0.316], [7.891, 0.492, 3.632], [1.276, 9.639, 8.804], [8.656, 5.695, 9.256]]}}, "structure_relaxed_by_dft": {"cubic_cell_side_angstrom": 10.754, "positions_angstrom": {"Ga": [[7.404, 9.253, 1.417], [9.011, 2.827, 8.25], [4.506, 3.164, 1.06], [5.359, 0.455, 0.286]], "Hf": [[1.545, 0.509, 4.381], [7.805, 3.011, 0.822], [9.508, 0.241, 6.688], [1.688, 2.17, 7.129], [6.867, 4.716, 6.435], [6.681, 8.682, 8.817], [1.074, 5.28, 8.306], [0.809, 5.859, 5.175], [4.386, 4.367, 8.376], [9.209, 7.813, 6.76], [10.118, 8.484, 3.588], [3.619, 7.876, 0.049]], "O": [[6.48, 5.764, 4.221], [10.508, 4.509, 4.228], [1.073, 1.226, 0.86], [5.319, 8.619, 7.137], [2.699, 2.053, 5.242], [6.04, 0.431, 4.59], [7.808, 9.497, 7.174], [9.045, 1.04, 4.932], [4.447, 6.441, 1.44], [9.672, 9.27, 5.404], [10.272, 9.451, 7.959], [5.327, 10.015, 9.648], [8.606, 4.485, 2.232], [10.51, 5.707, 9.827], [10.006, 7.018, 1.999], [9.242, 2.899, 10.103], [1.091, 4.3, 1.323], [8.099, 1.286, 7.83], [1.2, 7.759, 4.305], [7.511, 6.697, 6.507], [0.44, 9.118, 10.594], [7.775, 9.589, 10.4], [6.214, 3.605, 7.995], [2.895, 5.877, 8.581], [8.67, 4.525, 7.616], [5.183, 3.534, 5.27], [2.52, 5.538, 4.105], [3.52, 2.826, 7.693], [7.916, 3.71, 5.01], [8.536, 9.553, 2.818], [1.347, 3.345, 9.082], [7.506, 5.026, 10.651], [5.163, 0.675, 7.278], [0.244, 6.706, 7.061], [10.409, 2.131, 7.273], [0.894, 0.34, 6.191], [4.525, 4.295, 10.367], [8.51, 1.592, 2.043], [3.411, 9.452, 1.129], [6.521, 1.836, 10.458], [5.376, 7.271, 9.603], [4.875, 8.144, 4.143], [8.465, 7.561, 8.829], [1.345, 4.325, 6.538], [3.392, 3.557, 2.478], [2.085, 6.859, 0.694], [2.17, 0.603, 8.513], [3.147, 10.211, 4.023], [0.525, 10.068, 2.901], [0.514, 1.988, 3.471], [3.862, 1.558, 0.405], [5.025, 5.741, 6.935], [2.956, 8.644, 8.923], [6.106, 3.302, 1.938], [6.928, 7.489, 1.511], [9.593, 6.839, 4.816], [6.018, 10.432, 1.822]], "Zn": [[6.323, 1.666, 8.499], [6.324, 3.749, 3.734], [6.264, 10.181, 6.201], [2.711, 5.504, 2.033], [5.644, 6.869, 2.872], [4.737, 1.742, 5.755], [3.91, 10.372, 8.304], [1.729, 2.649, 2.13], [8.299, 6.207, 1.314], [0.109, 3.762, 10.569], [5.782, 7.263, 5.655], [1.613, 10.066, 1.162], [3.405, 3.89, 4.529], [2.976, 8.222, 4.085], [4.929, 10.088, 3.38], [10.491, 5.029, 2.371], [5.772, 5.796, 0.131], [9.661, 2.798, 4.556], [9.487, 9.215, 9.74], [10.25, 0.899, 2.051], [8.454, 5.436, 4.095], [2.205, 1.725, 10.094], [4.056, 7.32, 7.871], [0.283, 7.201, 0.296], [7.731, 0.546, 3.588], [1.263, 9.563, 8.732], [8.587, 5.666, 9.183]]}}, "run_times": ["r²SCAN response to a field in our DFT code, 4 runs (100 atoms): 30 to 51 s each on one H100."]}